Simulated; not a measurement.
{"formula": "Tm2Te3", "space_group": "Fddd", "property": "band gap under pressure", "method": {"name": "r²SCAN+rVV10, from cells of slightly less and more volume with the shape and atoms relaxed, at 0 K", "program": "our DFT code", "known_error": "In our tests of r²SCAN on nine mostly stiff crystals without moments, the gap's dE/d ln V was on average 1.0 eV from the measured one and its dE/dP 7 meV per GPa, though a soft crystal's error per GPa can be many times that; none of those tests used our PAW files with 4f in the core."}, "notes": ["The slopes leave out spin–orbit coupling, which can change them.", "The remaining notes are on the crystal's structure and ground state.", "Tm is calculated as trivalent, with its 4f electrons held in the core, so their moment and levels are left out. Its PAW file is pslibrary's, regenerated with an added f projector that was set by agreement with VASP.", "Tm's empty 4f level may really lie below the conduction band, and narrow the gap.", "Without spin–orbit coupling, a narrow gap in r²SCAN+rVV10 of a compound of Sb, Te, Hg or Tl can be too wide as well as too narrow.", "With spin–orbit coupling a gap in r²SCAN+rVV10 is usually too narrow, so it needn't be nearer the real one than the gap without.", "The ground state's values with spin–orbit coupling are our DFT code's without it, plus the changes that VASP finds in r²SCAN, since our DFT code can't add it with our PAW files that hold 4f electrons in the core."], "caution": "Some of these results are doubtful; see the notes after them.", "structure": {"origin_choice": 2, "cell": {"a": 8.553, "b": 12.073, "c": 25.591}, "sites": [["Tm", "16g", 0.125, 0.125, 0.0422], ["Tm", "16g", 0.125, 0.125, 0.3753], ["Te", "16e", 0.378, 0.125, 0.125], ["Te", "32h", 0.1245, 0.3756, 0.2082]], "relaxed_in": "r²SCAN+rVV10", "starting_structure": "a calculated one from the Materials Project"}, "values": {"gap_slope_with_pressure_meV_per_GPa": null, "gap_slope_with_log_volume_eV": null, "least_direct_gap_slope_with_log_volume_eV": null, "hydrostatic_bulk_modulus_GPa": 38.4}, "ground_state": {"method": "r²SCAN+rVV10", "program": "our DFT code", "energy_above_hull_meV_per_atom": 0, "band_gap_eV": 0.81, "band_gap_with_spin_orbit_eV": 0.48, "magnetic_order_without_4f_moments": "none"}, "notes_on_the_results": {"notes": ["With 2% less and more volume (steps of 0.02 in ln V), and the shape and atoms relaxed, the pressure changes by +0.80 and −0.73 GPa, which is a bulk modulus of 38.4 GPa. Each 1% of volume changes a by 0.40%, b by 0.30% and c by 0.30%.", "The r²SCAN+rVV10 gap changes by −103 meV when squeezed and by +89 meV when stretched. Those make no single slope. The squeezed side alone gives a dE/d ln V of 5.14 eV and the stretched side 4.43, and neither counts as a result.", "The least direct gap changes by −103 meV when squeezed and by +91 meV when stretched. Those make no single slope. The squeezed side alone gives a dE/d ln V of 5.14 eV and the stretched side 4.56, and neither counts as a result.", "The remaining notes are on the crystal's structure and ground state.", "Learned potentials relaxed some other structures of this formula and put them higher, and DFT didn't calculate them, so one may still be lower.", "The ground state's band edges weren't searched for again with spin–orbit coupling, so its gap with that may be too wide."]}, "run_times": {"this_property": ["Our DFT code, r²SCAN+rVV10 relaxation in a fixed cell, 6 runs (20 atoms, 75 k-points): from 15 s (3 steps) to 80 s (4 steps) on 16 vCPUs, summing to 4.1 min.", "Our DFT code, r²SCAN+rVV10 single point with band energies, 3 runs (20 atoms, 48 k-points, bands at 17 k-points): 9 to 21 s each on 16 vCPUs, summing to 40 s.", "Together these used 77 vCPU-minutes."]}}